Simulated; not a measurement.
{"formula": "Rb4Ge(P2S6)2", "space_group": "C2/c", "property": "relaxed structure and ground state", "method": {"name": "BEEF-vdW", "program": "VASP 6.6.1", "in_general": "The crystal is relaxed with density functional theory in VASP, a plane-wave PAW code, using BEEF-vdW, a nonlocal van der Waals functional that was trained on molecules, solids and surfaces, with spin. DFT starts from a learned potential's guess (PET-MAD or PET-OMat) where that lies near the starting structure, and from the starting structure too where the guess goes far. A few collinear magnetic orders are tried wherever a moment survives, and the relaxation keeps the starting symmetry unless such an order lowers it. All this is at 0 K, for perfectly ordered crystals, without zero-point energy, spin–orbit coupling or a Hubbard U. VASP gives the energies, forces and stresses, and our own optimiser moves the atoms and the cell, with the stress corrected for the finite cutoff."}, "values": {"volume_Å3_per_atom": 30.17, "density_g_per_cm3": 2.42, "formation_energy_eV_per_atom": -0.724, "band_gap_eV": 2.11, "least_direct_gap_eV": 2.13, "magnetic_order": "none"}, "structure": {"cell": {"a": 12.82, "b": 8.304, "c": 24.284, "beta": 101.41}, "sites": [["Rb", "8f", 0.0976, 0.0687, 0.1845], ["Rb", "8f", 0.1883, 0.4822, 0.5475], ["Ge", "4e", 0, 0.5221, 0.25], ["P", "8f", 0.0919, 0.3026, 0.8712], ["P", "8f", 0.1441, 0.4343, 0.3833], ["S", "8f", 0.043, 0.3067, 0.4176], ["S", "8f", 0.0626, 0.345, 0.6825], ["S", "8f", 0.0687, 0.2198, 0.9439], ["S", "8f", 0.137, 0.3675, 0.2945], ["S", "8f", 0.183, 0.1778, 0.8286], ["S", "8f", 0.2041, 0.0704, 0.5789]], "relaxed_in": "BEEF-vdW", "starting_structure": "a measured one from the Crystallography Open Database", "before_relaxation": {"space_group": "C2/c", "cell": {"a": 12.322, "b": 8.046, "c": 23.574, "beta": 100.62}, "sites": [["Rb", "8f", 0.0935, 0.0725, 0.1861], ["Rb", "8f", 0.1882, 0.4802, 0.5482], ["Ge", "4e", 0, 0.5259, 0.25], ["P", "8f", 0.0905, 0.2996, 0.8719], ["P", "8f", 0.146, 0.4361, 0.3837], ["S", "8f", 0.0431, 0.303, 0.4194], ["S", "8f", 0.0674, 0.343, 0.6817], ["S", "8f", 0.0683, 0.2154, 0.9465], ["S", "8f", 0.1393, 0.3682, 0.2941], ["S", "8f", 0.1826, 0.1726, 0.8266], ["S", "8f", 0.1983, 0.0642, 0.5784]]}}, "measured": ["Measured at an unlisted temperature: a = 12.322 Å, b = 8.046 Å, c = 23.574 Å and β = 100.62° (Morris et al., Journal of the American Chemical Society, 2012; COD 4119039). The relaxed volume is 10.3% larger. In the measured cell, the relaxed fractional coordinates put every atom within 0.09 Å of its measured place."], "notes_on_the_results": {"notes": ["Relaxed Rb₄Ge(P₂S₆)₂: space group C2/c, 42 atoms in the primitive cell, 30.17 Å³ per atom, 2.42 g/cm³", "Neighbours: Rb1 and Rb2 have 10 S at 3.34 to 4.17 Å [2 more S at 4.89 to 4.98 Å]. Ge has 4 S (2 at 2.25 and 2 at 2.27 Å) [GeS₄ tetrahedron, angles 106 to 121°]. P1 and P2 have 3 S at 1.97 to 2.21 Å and 1 P at 2.29 Å. S1 has 1 P at 1.98 Å and 4 Rb (3 at 3.40 to 3.68 and 1 at 4.15 Å). S2 has 1 P at 2.17 Å, 1 Ge at 2.25 Å (P–S–Ge 96°) and 2 Rb at 3.46 and 4.09 Å. S3 and S6 have 1 P at 1.97 to 1.98 Å and 3 Rb at 3.34 to 3.99 Å. S4 has 1 P at 2.21 Å, 1 Ge at 2.27 Å (P–S–Ge 102°) and 3 Rb (1 at 3.61, 1 at 3.73 and 1 at 4.01 Å). S5 has 1 P at 2.00 Å and 4 Rb (2 at 3.53 to 3.58 and 2 at 4.02 to 4.10 Å). The shortest Rb–P distance is 3.94 Å.", "Formation energy: −0.724 eV per atom, from bcc Rb (space group Im-3m), Ge (space group Fd-3m), black P (space group Cmce; measured enthalpies usually start from red P or else from white P, which lies higher) and orthorhombic S₈ (space group Fddd).", "Magnetism: no moments survive from a start with parallel spins.", "Band gap (BEEF-vdW): 2.11 eV, indirect, from a point near k = (0.43, 0.03, −0.56) to Γ. At their nearest, the two edges' k-points lie 0.23 Å⁻¹ apart. The least direct gap is 2.13 eV, at Γ. Here k is in the reciprocal axes of the conventional cell."]}, "run_times": {"this_calculation": ["The learned potential PET-MAD, first guess at the structure, which DFT may not use (42 atoms): 11 s on 4 vCPUs (Intel Xeon).", "VASP, BEEF-vdW single point, 2 runs (42 atoms): 5.9 min (9 k-points, spin-polarised, light settings) and 8.3 min (16 k-points) on 32 vCPUs.", "The learned potential PET-OMat, finite-difference Hessian to precondition DFT's relaxation (42 atoms): 12 s on 4 vCPUs (Intel Xeon).", "VASP, BEEF-vdW relaxation (42 atoms, 9 k-points, 4 steps): 14 min on 32 vCPUs (AMD EPYC).", "VASP, BEEF-vdW single point with band energies (42 atoms, 9 k-points, bands at 79 k-points): 43 min on 32 vCPUs (AMD EPYC).", "Together these used 38 vCPU-hours."]}}